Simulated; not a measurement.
{"series": "A molecule breaks one of a surface atom's bonds (the proton's relay: none; the surface: Si(100)-(2×1), with one F on each dimer atom; the site: 1; the bond: to *SiF (a dimer bond); the atom's end groups: F; the atom's bonds to the solid: 3; the dopant: As)", "what_changes": "the etchant", "about": "These values are gathered from the members' own records, and the series may have further members that aren't given here. A pair of members is compared in the methods that have both. The methods disagree on it if two put it in opposite orders, each by more than any stated margin, and it's otherwise too close to tell if one is within that margin. Signs are counted likewise. A percentage is null where the mean size is within the margin. Agreement between methods doesn't show that they're right.", "quantities": [{"quantity": "the reaction energy, in eV", "methods_and_checks": ["Plane-wave PAW DFT on slabs in VASP 6.6.1, with no zero-point terms. A learned potential proposed the structures, r²SCAN+rVV10 converged them, and any other method is a single point on those. Where 17 saddles from the same search were set against experiments, mostly for small molecules on silicon and metals, r²SCAN+rVV10's energy from the gas was off by 0.38 eV on average (70% of their mean size), and too low in 16. Against seven measured activation energies of eliminations from silanes, halodisilanes and germanes in the gas, r²SCAN+rVV10 with zero-point terms was off by 0.18 eV on average (8%), and missed our mark on the changes between like reactions (0.28 eV off, or about 100% of their mean size). On those molecules ωB97M-V (7%) and CCSD(T) (5%) met our marks. The highest step of one atom's removal didn't predict the measured activation energies of eight whole etches of Si and SiO₂, and missed our mark. Three of those, all by halogens or their atoms, had a stage for which no path to a stable product was found, and the other five were off by 0.8 eV on average (about 80%). These checks, and any counts of repeated searches, are from calculations in our DFT code, another code. The quickest 26 of 28 steps that were searched afresh in both codes had the same sort of outcome, though in one a search found only a part of the path. Their r²SCAN+rVV10 barriers and other energies differed by a mean 0.018 eV (under 2%), and by at most 0.05 eV but for two reaction energies (0.13 and 0.28 eV), whose searches probably found different products. The other 2 weren't compared. RPBE has no dispersion term, so can put a state that dispersion binds, as it does a large adsorbed molecule, far too high. The methods' agreement is therefore also counted without it."], "members": [{"member": "F₂", "note": "Its own record lists a doubt.", "r²SCAN+rVV10": -8.42, "HSE06-D3(BJ)": -8.09, "rev-vdW-DF2": -7.86, "RPBE": -7.14}, {"member": "HF", "note": "Its own record lists a doubt.", "r²SCAN+rVV10": -1.57, "HSE06-D3(BJ)": -1.28, "rev-vdW-DF2": -1.34, "RPBE": -0.81}], "agreement": {"margin": 0.03, "all methods but RPBE": {"on_each_member's_sign": {"agree": 2, "disagree": 0}, "on_each_pair's_order": {"agree": 1, "disagree": 0}}, "all methods": {"on_each_member's_sign": {"agree": 2, "disagree": 0}, "on_each_pair's_order": {"agree": 1, "disagree": 0}}, "HSE06-D3(BJ) against r²SCAN+rVV10": {"on_each_member's_sign": {"agree": 2, "disagree": 0}, "on_each_pair's_order": {"agree": 1, "disagree": 0}, "mean_difference": 0.31, "mean_absolute_difference_as_percent_of_the_mean_size": 6.2, "mean_absolute_difference_in_changes_between_members_as_percent_of_their_mean_size": 0.6}, "rev-vdW-DF2 against r²SCAN+rVV10": {"on_each_member's_sign": {"agree": 2, "disagree": 0}, "on_each_pair's_order": {"agree": 1, "disagree": 0}, "mean_difference": 0.395, "mean_absolute_difference_as_percent_of_the_mean_size": 7.9, "mean_absolute_difference_in_changes_between_members_as_percent_of_their_mean_size": 4.8}, "RPBE against r²SCAN+rVV10": {"on_each_member's_sign": {"agree": 2, "disagree": 0}, "on_each_pair's_order": {"agree": 1, "disagree": 0}, "mean_difference": 1.02, "mean_absolute_difference_as_percent_of_the_mean_size": 20.4, "mean_absolute_difference_in_changes_between_members_as_percent_of_their_mean_size": 7.6}}}]}